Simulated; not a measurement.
{"formula": "Bi2MgO5", "space_group": "Pbca", "property": "relaxed structure and formation energy", "method": {"name": "r²SCAN", "program": "dft", "known_error": "On oxides and halides in our tests, it missed measured formation enthalpies by 0.07 eV per atom and volumes by 1% on average. Its competing phases and elements may have used any of our builds. Put on one zero, their energies agreed within 0.13 meV per atom in nine of ten, but about one magnetic run in fifty ended in another state."}, "notes": ["The values with spin–orbit coupling rest on a further run, with no atom moved. All the others leave it out. In our tests on four compounds of Pb, formation energies lay 0.12 eV per atom below measured enthalpies on average without the coupling, and 0.03 below with it.", "The hull is built from a list of measured and predicted phases of these elements, in the same method. Most of those were relaxed by a learned potential and then loosely by DFT, which in a few left the potential's cell as it was.", "Without spin–orbit coupling, which lowers free atoms of Tl, Pb, Bi and Po, the cohesive energy is too high.", "A label such as Bi1 counts that element's sites, in the structure's order.", "The formation energy is relative to rhombohedral Bi, hcp Mg and O₂ molecules."], "caution": "Some of these results are doubtful; see the notes after them.", "structure": {"cell": {"a": 5.506, "b": 16.031, "c": 10.122}, "sites": [["Bi", "8c", 0.1134, 0.2478, 0.137], ["Bi", "8c", 0.1042, 0.0648, 0.8834], ["Mg", "8c", -0.053, 0.5987, 0.1438], ["O", "8c", 0.0262, 0.6797, 0.6889], ["O", "8c", 0.1049, 0.5119, 0.7694], ["O", "8c", 0.1806, 0.6353, 0.0058], ["O", "8c", 0.1871, 0.5512, 0.4811], ["O", "8c", 0.3197, 0.1699, 0.2714]], "relaxed_in": "r²SCAN", "before_relaxation": {"source": "a calculated one from the Materials Project", "space_group": "Pbca", "cell": {"a": 5.401, "b": 16.14, "c": 10.5}, "sites": [["Bi", "8c", 0.0466, 0.2434, 0.139], ["Bi", "8c", 0.061, 0.067, 0.8828], ["Mg", "8c", 0.0124, 0.5833, 0.1492], ["O", "8c", 0.0941, 0.678, 0.6929], ["O", "8c", 0.2006, 0.5035, 0.74], ["O", "8c", 0.2155, 0.6388, 0.0046], ["O", "8c", 0.2196, 0.5424, 0.4762], ["O", "8c", 0.2482, 0.1659, 0.2744]]}}, "values": {"formation_energy_eV_per_atom": -1.538, "energy_above_hull_meV_per_atom": 34, "cohesive_energy_eV_per_atom": 4.1, "band_gap_eV": 0.97, "gap_is_direct": false, "least_direct_gap_eV": 1.0, "density_g_per_cm3": 7.77, "volume_Å3_per_atom": 13.96, "magnetic_order": "none", "formation_energy_with_spin_orbit_eV_per_atom": -1.423, "band_gap_with_spin_orbit_eV": 0.98, "least_direct_gap_with_spin_orbit_eV": 1.02, "dimensions_of_bonding": 3, "is_polar": false, "nearest_neighbours_Å": {"Mg–O": 1.99, "Bi–O": 2.05}, "neighbours": {"Bi1": "6 O (5 at 2.17 to 2.51 and 1 at 2.87 Å)", "Bi2": "6 O at 2.05 to 2.16 Å [BiO₆ octahedron, angles 75 to 114°]", "Mg": "5 O at 1.99 to 2.15 Å [distorted MgO₅ trigonal bipyramid]", "O1": "3 Bi (1 at 2.11, 1 at 2.25 and 1 at 2.36 Å)", "O2 and O4": "1 Mg at 2.00 to 2.06 Å and 2 Bi at 2.11 to 2.16 Å", "O3": "1 Mg at 1.99 Å and 3 Bi (1 at 2.05, 1 at 2.51 and 1 at 2.87 Å)", "O5": "2 Mg at 2.05 and 2.15 Å and 2 Bi at 2.17 and 2.24 Å"}, "shortest_distances_of_other_pairs_Å": {"Bi–Mg": 3.24, "Bi–Bi": 3.35, "Mg–Mg": 3.49}, "lowest_mixture_of_other_formulas": [{"formula": "Bi2Mg4O9", "space_group": "P-3c1", "share_of_atoms": 0.469, "formation_energy_eV_per_atom": -2.036, "structure_is_from": "Alexandria"}, {"formula": "Bi4O7", "space_group": "P-1", "share_of_atoms": 0.344, "formation_energy_eV_per_atom": -1.197, "structure_is_from": "the Materials Project"}, {"formula": "BiO2", "space_group": "C2/c", "share_of_atoms": 0.188, "formation_energy_eV_per_atom": -1.1, "structure_is_from": "the Materials Project"}], "energy_above_that_mixture_meV_per_atom": 34}, "notes_on_the_results": {"notes": ["DFT reaches this structure both by itself and after a learned potential has taken the relaxation's first steps. No distortion of lower symmetry was looked for, except any that an order of spins or orbitals brings, so the crystal may be unstable against one.", "The crystal's relaxation moved far from the starting structure.", "Through its 6 O, Bi1 shares edges with 2 Bi and 2 Mg, and corners with 6 Bi (Bi–O–Bi 93 to 130°) and 2 Mg. Through its 6 O, Bi2 shares edges with 1 Bi and 1 Mg, and corners with 6 Bi (Bi–O–Bi 112 to 130°) and 3 Mg. Through its 5 O, Mg shares edges with 3 Bi, and corners with 5 Bi and 2 Mg (Mg–O–Mg 113°).", "No moments survive from a start with parallel spins.", "The band gap is indirect, from a point near k = (0.2, 0, 0) to Γ. At their nearest, the two edges' k-points lie 0.23 Å⁻¹ apart. The least direct gap lies at Γ. Here k is in the reciprocal axes of the conventional cell.", "At its size, the gap in r²SCAN is typically 20 to 40% too narrow, by our tests, and can be under half the real one."]}, "run_times": {"relaxation_and_ground_state": ["The learned potential PET-MAD, first guess at the structure, which DFT may not use (64 atoms): 24 s on 4 vCPUs (AMD EPYC).", "r²SCAN single point (64 atoms, 12 k-points, spin-polarised): 3 s on one H100 GPU.", "r²SCAN single point, 2 runs (64 atoms): 20 s (12 k-points, spin-polarised) and 28 s (48 k-points) on 16 vCPUs (AMD EPYC).", "r²SCAN single point (64 atoms, 16 k-points): 41 s on 4 vCPUs (Intel Xeon 6975P-C).", "r²SCAN relaxation, 2 runs (64 atoms): 6 s (30 k-points, 10 steps) and 7 s (12 k-points, 14 steps) on one H100 GPU.", "r²SCAN single point with band energies (64 atoms, 30 k-points, bands at 49 k-points): 60 s on 16 vCPUs (Intel Xeon).", "r²SCAN single point with band energies (64 atoms, 30 k-points, bands at 11 k-points): 4 s on one H100 GPU.", "r²SCAN+SOC single point with band energies (64 atoms, 16 k-points, bands at 12 k-points): 5 s on one H100 GPU.", "Together these used 33 vCPU-minutes and 25 s of an H100."]}}